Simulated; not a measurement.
{"formula": "C16H13N3S", "space_group": "P-1", "property": "refractive index and optical absorption", "method": {"name": "r²SCAN+rVV10 by independent particles, moved to HSE06's gap, without excitons, local fields, phonons or spin–orbit coupling", "program": "dft", "known_error": "In our tests on three crystals of molecules or rare-gas atoms the refractive index was 6 to 9% too high, partly because their relaxed cells are denser than the measured ones."}, "notes": ["Local fields, which are strong in a molecule or a molecular ion, would lower the index most along its bonds, and can halve the birefringence.", "The onsets rest on HSE06's gap, which is too narrow in such crystals, and leave out excitons, which lower a real edge and so take back much of that error, or reverse it. In our two tests, that gap lay 0.3 and 0.4 eV above the measured edge of absorption.", "Coordinates of k are in the reciprocal axes of the conventional cell.", "The remaining notes are on the crystal's structure and ground state.", "In a crystal of molecules, the gap in r²SCAN+rVV10 was typically 35 to 45% narrower than by G₀W₀ in our tests."], "structure": {"cell": {"a": 8.438, "b": 8.98, "c": 10.701, "alpha": 60.58, "beta": 67.41, "gamma": 82.88}, "sites": [["C", "2i", 0.0231, 0.3305, 0.3328], ["C", "2i", 0.0404, 0.1974, 0.5886], ["C", "2i", 0.0681, 0.4692, 0.1807], ["C", "2i", 0.1073, 0.3156, 0.4295], ["C", "2i", 0.1149, 0.8997, 0.352], ["C", "2i", 0.1239, 0.7791, 0.6117], ["C", "2i", 0.1345, 0.1666, 0.692], ["C", "2i", 0.1934, 0.8913, 0.4496], ["C", "2i", 0.2682, 0.4252, 0.3572], ["C", "2i", 0.2438, 0.9189, 0.0594], ["C", "2i", 0.2953, 0.5194, 0.4203], ["C", "2i", 0.3537, 0.9825, 0.3877], ["C", "2i", 0.3982, 0.4347, 0.2232], ["C", "2i", 0.4486, 0.6192, 0.3522], ["C", "2i", 0.4224, 0.3745, 0.7793], ["C", "2i", 0.4485, 0.4664, 0.844], ["H", "2i", 0.0951, 0.2471, 0.7476], ["H", "2i", 0.1085, 0.033, 0.7832], ["H", "2i", 0.1446, 0.6942, 0.8213], ["H", "2i", 0.1303, 0.9137, 0.0365], ["H", "2i", 0.1958, 0.5149, 0.5231], ["H", "2i", 0.2729, 0.1918, 0.6271], ["H", "2i", 0.3073, 0.8429, 0.6651], ["H", "2i", 0.2739, 0.7899, 0.129], ["H", "2i", 0.3538, 0.9817, 0.9505], ["H", "2i", 0.3005, 0.3009, 0.8303], ["H", "2i", 0.3818, 0.3587, 0.1751], ["H", "2i", 0.3471, 0.4648, 0.9445], ["H", "2i", 0.4683, 0.6894, 0.4039], ["N", "2i", 0.0908, 0.5842, 0.0583], ["N", "2i", 0.1981, 0.77, 0.705], ["N", "2i", 0.4876, 0.0478, 0.3467], ["S", "2i", 0.2203, 0.0458, 0.1543]], "relaxed_in": "r²SCAN+rVV10", "starting_structure": "a measured one from the Crystallography Open Database"}, "values": {"refractive_index_at_long_wavelengths": 1.91, "electronic_permittivity": 3.64, "refractive_index_at_589_nm": 2.01, "refractive_index_at_589_nm_by_polarisation": {"at 38° from b": 1.65, "at 16° from c": 2.08, "at 53° from a": 2.27}, "birefringence_at_long_wavelengths": 0.474, "birefringence_at_589_nm": 0.614, "abbe_number": 8.9, "onset_of_direct_absorption_at_1_per_μm_eV": 3.18, "onset_above_band_gap_eV": 0.1, "onset_of_direct_absorption_at_10_per_μm_eV": 3.26, "direct_absorption_at_589_nm_per_μm": 0, "efficiency_of_an_ideal_solar_cell_0.5_μm_thick_by_direct_absorption_percent": 2.9}, "ground_state": {"method": "r²SCAN+rVV10", "program": "dft", "energy_above_hull_meV_per_atom": 222, "magnetic_order": "none"}, "notes_on_the_results": {"notes": ["Every transition is moved up by 0.67 eV, which makes the least direct gap 3.10 eV, as in HSE06. That is also its band gap, to within 0.02 eV.", "The transition across r²SCAN+rVV10's least direct gap, at the zone-boundary point k = (0, 0, 0.5), is forbidden or nearly so: its Kane energy 2|p|²/m is under 0.01 eV. The first transition at that point whose mean Kane energy is 1 eV or more lies 0.20 eV higher.", "Some polarisation reaches 1 per μm at 3.14 eV, and at 3.27 eV all of them do, a spread of 0.13 eV. The first polarisation lies at 65° from b and the last at 36° from b, 86° apart.", "Up to 10 eV, the mean ε₂, smoothed by 0.1 eV, has 5 peaks, of which the lowest in energy and the most prominent are 5.0 at 3.4 eV, 3.0 at 4.3 eV, 2.3 at 5.3 eV and 4.1 at 6.1 eV.", "Sunlight (AM1.5G) offers 1.4 mA/cm² above the band gap of 3.09 eV, of which a film 500 nm thick on a mirror, with no reflection at its front, absorbs 1.1. With only the radiative loss of a perfect absorber with that gap, a film's efficiency would be 2.9%.", "The remaining notes are on the crystal's structure and ground state.", "Its volume ends 6% smaller than in the measured structure from which it began. The calculation leaves out thermal and zero-point expansion."]}, "run_times": {"this_property": ["HSE06 single point with band energies (66 atoms, 18 k-points, bands at 6 k-points): 41 s on 32 vCPUs (Intel Xeon).", "r²SCAN+rVV10 single point with independent-particle optics (66 atoms, 36 k-points, 256 bands, k·p interpolation between the k-points): 2.4 min on 16 vCPUs (Intel Xeon).", "r²SCAN+rVV10 single point with independent-particle optics (66 atoms, 36 k-points, 1 k-point for the optics, 85 empty bands): 21 s on 16 vCPUs (AMD EPYC).", "Together these used 65 vCPU-minutes."]}}